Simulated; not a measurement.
{"formula": "Sr5PoSe4", "space_group": "I4/m", "property": "refractive index and optical absorption", "method": {"name": "r²SCAN with spin–orbit coupling, by independent particles, with the shift that would give HSE06's gap without the coupling, and without excitons, local fields or phonons", "program": "dft", "known_error": "In our tests it missed 15 measured gaps of compounds of Tl, Pb or Bi by 0.4 eV on average, mostly too low, and eight refractive indices were 4% too high."}, "notes": ["Each transition is smeared by 0.1 eV, which limits how well an onset is placed.", "The remaining notes are on the crystal's structure and ground state.", "Nearly all the compounds of Po from which the hull is built are copies of like elements' compounds, so a missing competing phase is likelier than usual.", "Without spin–orbit coupling, the gap in r²SCAN+rVV10 of a compound of Pb, Bi or Po can be far wider than the real one, as it is in PbTe and Bi₂Te₃.", "With spin–orbit coupling a gap in r²SCAN+rVV10 is usually too narrow, so it needn't be nearer the real one than the gap without."], "structure": {"cell": {"a": 10.047, "c": 6.383}, "sites": [["Sr", "2a", 0, 0, 0], ["Sr", "8h", 0.1876, 0.3937, 0], ["Po", "2b", 0, 0, 0.5], ["Se", "8h", 0.1035, 0.6988, 0]], "relaxed_in": "r²SCAN+rVV10", "starting_structure": "a guess, made by putting other elements into another crystal's structure, with its cell estimated from like compounds, by learned potentials and a fit to DFT's volumes"}, "values": {"refractive_index_at_long_wavelengths": 2.25, "electronic_permittivity": 5.06, "refractive_index_at_589_nm": 2.4, "birefringence_at_long_wavelengths": 0.0, "birefringence_at_589_nm": 0.001, "abbe_number": null, "onset_of_direct_absorption_at_1_per_μm_eV": 2.72, "onset_above_band_gap_eV": 0.32, "onset_of_direct_absorption_at_10_per_μm_eV": 3.55, "direct_absorption_at_589_nm_per_μm": 0, "efficiency_of_an_ideal_solar_cell_0.5_μm_thick_by_direct_absorption_percent": 7.6}, "ground_state": {"method": "r²SCAN+rVV10", "program": "dft", "energy_above_hull_meV_per_atom": 31, "magnetic_order": "none"}, "notes_on_the_results": {"notes": ["Every transition is moved up by 0.38 eV, which without the coupling would make the least direct gap 3.03 eV, as in HSE06. The coupling narrows r²SCAN's least direct gap by 0.41 eV, to 2.24 eV, which the shift makes 2.62 eV. It narrows r²SCAN's band gap by 0.39 eV, and the same change turns the 2.78 eV in HSE06 into 2.39 eV.", "Some polarisation reaches 1 per μm at 2.68 eV, and at 2.88 eV all of them do, a spread of 0.20 eV. By axis, it is first reached at 2.68 eV across c and 2.88 eV along c.", "Up to 10 eV, the mean ε₂, smoothed by 0.1 eV, has a peak of 7.3 at 6.4 eV.", "The mean index rises by 0.1547 from 656 to 486 nm, for an Abbe number of 9.0, which doesn't count, since the crystal absorbs at or near those wavelengths.", "Sunlight (AM1.5G) offers 7.6 mA/cm² above the band gap of 2.39 eV, of which a film 500 nm thick on a mirror, with no reflection at its front, absorbs 4.0 by direct transitions. With only the radiative loss of a perfect absorber with that gap, a film's efficiency would be 7.6%.", "Without the coupling, by the same functional and shift, absorption would reach 1 per μm at 3.16 eV, which is 0.38 eV above its band gap of 2.78 eV; the spread between polarisations would be 0.28 eV; the index at 589 nm would be 2.37; the Abbe number would be 12.1; a film's efficiency would be 3.0%."]}, "run_times": {"this_property": ["r²SCAN single point, 2 runs (10 atoms): 9 s (32 k-points) and 16 s (160 k-points) on 4 vCPUs.", "r²SCAN single point with band energies, 2 runs (10 atoms, 32 k-points): 9 s (bands at 11 k-points) and 50 s (bands at 37 k-points) on 4 vCPUs.", "HSE06 single point with band energies (10 atoms, 45 k-points, bands at 2 k-points): 76 s on 16 vCPUs (Intel Xeon).", "r²SCAN+SOC single point with band energies (10 atoms, 32 k-points, with a search for the band edges over many further k-points): 4.0 min on 16 vCPUs (Intel Xeon).", "r²SCAN+SOC single point with independent-particle optics (10 atoms, 81 k-points, 2,187-point k-mesh for the optics, 162 empty bands): 19 min on 32 vCPUs (AMD EPYC).", "r²SCAN single point with independent-particle optics (10 atoms, 81 k-points, 2,187-point k-mesh for the optics, 81 empty bands): 3.4 min on 16 vCPUs (Intel Xeon).", "r²SCAN single point with independent-particle optics (10 atoms, 48 k-points, 81 empty bands, k·p interpolation between the k-points): 7.6 min on 4 vCPUs (Intel Xeon).", "Together these used 13 vCPU-hours."]}}